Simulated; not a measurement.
{"material": "HfO2 with Y on 12.5% of the cation sites, Ti on 6.25% of the cation sites and compensating vacancies on 3.12% of the O sites, stress-free", "series": ["Fluorite oxides with 4 Y on cation sites, 2 Ti on cation sites and 2 anion vacancies, in a cell of 32 formula units, stress-free: the host changes", "HfO2 with 4 X on cation sites, 2 Ti on cation sites and 2 anion vacancies, in a cell of 32 formula units, stress-free: the element X changes", "HfO2 with 4 Y on cation sites, 2 X on cation sites and 2 anion vacancies, in a cell of 32 formula units, stress-free: the element X changes", "HfO2 with 2n Y on cation sites, n Ti on cation sites and n anion vacancies, in a cell of 32 formula units, stress-free: the number n changes"], "method": "Plane-wave PAW DFT in our DFT code, with static nuclei, in a neutral periodic cell of 32 formula units, Hf26Y4Ti2O62. Structures were searched with the learned potential PET-MAD, which also proposed the steps, and relaxed on r²SCAN+rVV10's forces at the k-point (¼, ¼, ¼). Values in r²SCAN, PBEsol and LDA are each relaxed again in that functional, on its own lattice, and HSE06's are single points on the r²SCAN+rVV10 structures. Energies, gaps and charges are taken on four k-points that include Γ, after a search for lower electronic states, which also tries spin in the main method, and in the others if the gap is narrow. A gap is between the last filled and the first empty level there, a defect's included. The smooth cutoff is centred at 570 eV, or 510 eV in HSE06. The cell's edges are free and its angles held, but for the monoclinic phase's own. The polar phase's long axis is a, its polar and spacer layers alternate along b, and its polar axis is c. Space groups are those of the pure oxides. Each phase was tested for a plateau by relaxing its atoms further, towards 0.001 eV/Å, and then its cell if they moved, and any fall of over 0.5 meV per formula unit was kept. The cations are in one fixed quasi-random arrangement. Coordinations are Hoppe's effective ones, with their weighted bond lengths. PET-MAD tried each compensating vacancy or guest anion on each site in turn, separately in each stress-free phase. With several such vacancies that reaches only a few of their arrangements, so a phase's lowest one may lie several to tens of meV per formula unit under the one that is given. The search for the tetragonal phase leans against forms in which Hf and Zr lose their eighth bond, and of two searches for a sevenfold phase, one that keeps it whole is preferred to one that half collapses. Two cells' levels are lined up by the mean electrostatic potential at their O atoms. There is no vibrational, surface or interface energy.", "known_errors": ["The checks against measurements give mean differences, for r²SCAN+rVV10 unless another method is named. Our marks were set beforehand. A value's is in brackets, and changes between compositions or stresses have to be within 50% of their size, with 80% going the right way.", "The polar phase's lattice constants, against measured ones of HfO2 with Ce, Y or Zr and of ZrO2: 0.6% off on 16 values (mark 1%). This met our marks.", "The HSE06 gap, against a film of Hf0.5Zr0.5O2: 6% too high on 1 value (mark 10%). This met our marks.", "The tetragonal phase's energy over the monoclinic's at 0 K, against the heats of that change in hot HfO2 and ZrO2: 28% too high on 2 values (mark 30%); the change is 98% off. This missed our marks.", "Whether the dopants with which one lab found a high remanent polarisation (Y, La, Sr, Ba, Nd, Sm and Er) favour polar over monoclinic HfO2, at 6.25%, more than those with a low one (Al, Ga, In, Mg, Co and Ni): 42 of 42 pairs go the right way. This met our marks. The order within either group wasn't tested.", "Which way HfO2's phases move with more Y, Sr, Ba, Mg or Ce, against experiment: 5 of 6 go the right way. This met our marks. The wrong one is Mg's.", "Other dopants weren't checked, nor the effects of vacancies or strain.", "VASP's r²SCAN+rVV10 differs by 6% on 23 energies (of 36 meV per formula unit on average).", "In undoped crystals, on 33 energies (of 47 meV per formula unit on average), the differences from the RPA are 6% for r²SCAN+rVV10, 33% for r²SCAN, 13% for PBEsol, 35% for LDA and 50% for HSE06.", "A doped cell's stress-free phases are searched twice, the second time harder. So a lower form may remain.", "Another quasi-random arrangement of the dopants changed 84 energies between phases by 24% on average, and 28 meV per formula unit at most."], "doubts": ["Some of these results are doubtful; see the notes after them."], "energy_over_the_polar_phase_meV_per_formula_unit": {"monoclinic (P2₁/c)": {"r²SCAN+rVV10": -21.9, "r²SCAN": -38.9, "PBEsol": -37.7, "LDA": -23.2, "HSE06": -47.1, "methods_agree_on_the_sign": "yes"}, "antipolar orthorhombic (Pbca)": {"r²SCAN+rVV10": -10.4, "r²SCAN": -10.2, "PBEsol": -8.4, "LDA": -5.3, "HSE06": -8.9, "methods_agree_on_the_sign": "yes"}, "tetragonal (P4₂/nmc)": {"r²SCAN+rVV10": -19.3, "r²SCAN": -15.4, "PBEsol": -17.6, "LDA": -26.2, "HSE06": -17.9, "methods_agree_on_the_sign": "yes"}, "non-polar orthorhombic (Pbcn)": {"r²SCAN+rVV10": 117.1, "r²SCAN": 74.2, "PBEsol": 105.0, "HSE06": 52.5, "methods_agree_on_the_sign": "yes among these, but there is no value in LDA"}}, "lowest_of_these": {"r²SCAN+rVV10": "monoclinic", "r²SCAN": "monoclinic", "PBEsol": "monoclinic", "LDA": "tetragonal", "HSE06": "monoclinic"}, "r²SCAN+rVV10_over_the_polar_phase_in_two_other_quasi_random_arrangements_searched_once_meV_per_formula_unit": [{"monoclinic": -20.6, "antipolar": 0.3, "tetragonal": -27.0, "Pbcn": 109.5}, {"monoclinic": -15.9, "antipolar": -20.2, "tetragonal": -24.5}], "changes": {"from": "HfO2, stress-free", "the monoclinic (P2₁/c) phase's energy over the polar phase's, in meV per formula unit": {"r²SCAN+rVV10": 22.3, "r²SCAN": 22.8, "PBEsol": 23.1, "LDA": 26.4, "HSE06": 22.2, "methods_agree_on_the_sign": "yes"}, "the antipolar orthorhombic (Pbca) phase's energy over the polar phase's, in meV per formula unit": {"r²SCAN+rVV10": 9.4, "r²SCAN": 5.8, "PBEsol": 8.3, "LDA": 13.3, "HSE06": 4.5, "methods_agree_on_the_sign": "yes"}, "the tetragonal (P4₂/nmc) phase's energy over the polar phase's, in meV per formula unit": {"r²SCAN+rVV10": -100.6, "r²SCAN": -98.1, "PBEsol": -92.9, "LDA": -94.5, "HSE06": -95.1, "methods_agree_on_the_sign": "yes"}, "the non-polar orthorhombic (Pbcn) phase's energy over the polar phase's, in meV per formula unit": {"r²SCAN+rVV10": 51.2, "r²SCAN": 53.8, "PBEsol": 42.4, "HSE06": 56.6, "methods_agree_on_the_sign": "yes among these, but there is no value in LDA"}, "the polar phase's gap, in eV": {"r²SCAN+rVV10": -1.61, "r²SCAN": -1.61, "PBEsol": -1.38, "LDA": -1.36, "HSE06": -1.55, "methods_agree_on_the_sign": "yes"}, "the polar phase's last filled and first empty levels, in eV": {"HSE06": [0.08, -1.47]}}, "phases": {"polar orthorhombic (Pca2₁)": {"search": "PET-MAD relaxed 171 starts, of which 171 kept this phase, and r²SCAN+rVV10 refined 18.", "r²SCAN+rVV10": {"a_b_c_A": [5.2, 5.069, 5.08], "volume_per_cation_site_A3": 33.48, "by_element": {"Y": {"coordination": 6.8, "bond_A": 2.28, "bader_charge_e": 2.25}, "Hf": {"coordination": 6.6, "bond_A": 2.128, "bader_charge_e": 2.72}, "Ti": {"coordination": 5.4, "bond_A": 1.957, "bader_charge_e": 2.33}, "O": {"coordination": 3.3, "bond_A": 2.125, "bader_charge_e": -1.36}}, "mean_anion_shifts_from_fluorite_A": {"tetragonal_along_a": 0.266, "polar_along_c": 0.212, "antipolar_along_c": 0.202}, "rms_shift_from_the_pure_phase_A": 0.27}, "r²SCAN": {"a_b_c_A": [5.216, 5.081, 5.094]}, "PBEsol": {"a_b_c_A": [5.197, 5.066, 5.077]}, "LDA": {"a_b_c_A": [5.148, 5.026, 5.033]}, "gap_eV": {"r²SCAN+rVV10": 3.37, "r²SCAN": 3.37, "PBEsol": 3.0, "LDA": 3.01, "HSE06": 4.59}, "lowest_sites_found": [{"what": "anion vacancy", "bonded_sites": ["Hf", "Ti", "Ti"], "nearest_dopant_A": 2.0, "nearest_vacancy_A": 4.7}, {"what": "anion vacancy", "bonded_sites": ["Hf", "Hf", "Hf"], "nearest_dopant_A": 3.6, "nearest_vacancy_A": 4.7}]}, "monoclinic (P2₁/c)": {"search": "PET-MAD relaxed 171 starts, of which 171 kept this phase, and r²SCAN+rVV10 refined 18.", "r²SCAN+rVV10": {"a_b_c_A": [5.258, 5.136, 5.204], "angles_deg": [90.0, 90.0, 99.3], "volume_per_cation_site_A3": 34.67, "by_element": {"Y": {"coordination": 6.4, "bond_A": 2.247, "bader_charge_e": 2.24}, "Hf": {"coordination": 6.6, "bond_A": 2.123, "bader_charge_e": 2.71}, "Ti": {"coordination": 5.3, "bond_A": 1.957, "bader_charge_e": 2.32}, "O": {"coordination": 3.3, "bond_A": 2.118, "bader_charge_e": -1.36}}}, "r²SCAN": {"a_b_c_A": [5.297, 5.161, 5.205], "angles_deg": [90.0, 90.0, 99.6]}, "PBEsol": {"a_b_c_A": [5.272, 5.144, 5.197], "angles_deg": [90.0, 90.0, 99.7]}, "LDA": {"a_b_c_A": [5.212, 5.094, 5.159], "angles_deg": [90.0, 90.0, 99.6]}, "gap_eV": {"r²SCAN+rVV10": 3.3, "r²SCAN": 3.24, "PBEsol": 2.9, "LDA": 2.92, "HSE06": 4.54}, "last_filled_and_first_empty_levels'_shifts_from_the_polar_phase_eV": {"HSE06": [0.02, -0.03]}, "lowest_sites_found": [{"what": "anion vacancy", "bonded_sites": ["Hf", "Ti", "Y"], "nearest_dopant_A": 2.1, "nearest_vacancy_A": 2.6}, {"what": "anion vacancy", "bonded_sites": ["Hf", "Ti", "Y"], "nearest_dopant_A": 2.1, "nearest_vacancy_A": 2.6}]}, "antipolar orthorhombic (Pbca)": {"search": "PET-MAD relaxed 171 starts, of which 171 kept this phase, and r²SCAN+rVV10 refined 18.", "r²SCAN+rVV10": {"a_b_c_A": [5.231, 5.029, 5.095], "volume_per_cation_site_A3": 33.51, "by_element": {"Y": {"coordination": 6.5, "bond_A": 2.26, "bader_charge_e": 2.25}, "Hf": {"coordination": 6.6, "bond_A": 2.128, "bader_charge_e": 2.72}, "Ti": {"coordination": 5.3, "bond_A": 1.94, "bader_charge_e": 2.3}, "O": {"coordination": 3.3, "bond_A": 2.119, "bader_charge_e": -1.36}}}, "r²SCAN": {"a_b_c_A": [5.242, 5.044, 5.11]}, "PBEsol": {"a_b_c_A": [5.227, 5.028, 5.093]}, "LDA": {"a_b_c_A": [5.182, 4.985, 5.047]}, "gap_eV": {"r²SCAN+rVV10": 3.1, "r²SCAN": 3.1, "PBEsol": 2.74, "LDA": 2.74, "HSE06": 4.38}, "last_filled_and_first_empty_levels'_shifts_from_the_polar_phase_eV": {"HSE06": [-0.07, -0.28]}, "lowest_sites_found": [{"what": "anion vacancy", "bonded_sites": ["Hf", "Ti", "Ti"], "nearest_dopant_A": 2.0, "nearest_vacancy_A": 2.8}, {"what": "anion vacancy", "bonded_sites": ["Hf", "Ti", "Y"], "nearest_dopant_A": 2.0, "nearest_vacancy_A": 2.8}]}, "tetragonal (P4₂/nmc)": {"search": "PET-MAD relaxed 187 starts, of which 186 kept this phase, and r²SCAN+rVV10 refined 18.", "r²SCAN+rVV10": {"a_b_c_A": [5.111, 5.117, 5.073], "volume_per_cation_site_A3": 33.17, "by_element": {"Y": {"coordination": 7.7, "bond_A": 2.315, "bader_charge_e": 2.26}, "Hf": {"coordination": 6.7, "bond_A": 2.135, "bader_charge_e": 2.73}, "Ti": {"coordination": 4.6, "bond_A": 1.909, "bader_charge_e": 2.34}, "O": {"coordination": 3.4, "bond_A": 2.136, "bader_charge_e": -1.37}}, "rms_shift_from_the_pure_phase_A": 0.34, "share_of_Hf_and_Zr_with_eight_bonds_of_those_that_vacancies_allow": 0.46}, "r²SCAN": {"a_b_c_A": [5.125, 5.132, 5.086]}, "PBEsol": {"a_b_c_A": [5.104, 5.112, 5.07]}, "LDA": {"a_b_c_A": [5.058, 5.064, 5.027]}, "gap_eV": {"r²SCAN+rVV10": 3.63, "r²SCAN": 3.65, "PBEsol": 3.23, "LDA": 3.2, "HSE06": 4.94}, "last_filled_and_first_empty_levels'_shifts_from_the_polar_phase_eV": {"HSE06": [-0.1, 0.25]}, "lowest_sites_found": [{"what": "anion vacancy", "bonded_sites": ["Hf", "Hf", "Hf", "Hf"], "nearest_dopant_A": 4.1, "nearest_vacancy_A": 5.7}, {"what": "anion vacancy", "bonded_sites": ["Hf", "Hf", "Hf", "Hf"], "nearest_dopant_A": 4.0, "nearest_vacancy_A": 5.7}]}, "non-polar orthorhombic (Pbcn)": {"search": "PET-MAD relaxed 355 starts, of which 135 kept this phase, and r²SCAN+rVV10 refined 18.", "r²SCAN+rVV10": {"a_b_c_A": [5.651, 5.003, 5.211], "volume_per_cation_site_A3": 36.83, "by_element": {"Y": {"coordination": 5.8, "bond_A": 2.25, "bader_charge_e": 2.27}, "Hf": {"coordination": 5.6, "bond_A": 2.073, "bader_charge_e": 2.72}, "Ti": {"coordination": 4.6, "bond_A": 1.908, "bader_charge_e": 2.33}, "O": {"coordination": 2.8, "bond_A": 2.074, "bader_charge_e": -1.36}}}, "r²SCAN": {"a_b_c_A": [5.704, 4.997, 5.237]}, "PBEsol": {"a_b_c_A": [5.662, 4.998, 5.209]}, "gap_eV": {"r²SCAN+rVV10": 3.7, "r²SCAN": 3.71, "PBEsol": 3.36, "HSE06": 4.95}, "last_filled_and_first_empty_levels'_shifts_from_the_polar_phase_eV": {"HSE06": [-0.32, 0.05]}, "lowest_sites_found": [{"what": "anion vacancy", "bonded_sites": ["Hf", "Hf", "Ti"], "nearest_dopant_A": 2.0, "nearest_vacancy_A": 2.7}, {"what": "anion vacancy", "bonded_sites": ["Hf", "Hf", "Hf"], "nearest_dopant_A": 3.7, "nearest_vacancy_A": 2.7}]}}, "r²SCAN+rVV10_structure_of_the_polar_phase": {"cell_A": [[10.401, 0.0, 0.0], [0.0, 10.139, 0.0], [0.0, 0.0, 10.16]], "fractional_positions": {"Y": "0.0066 0.0010 0.0003; 0.5067 0.4996 0.5038; 0.4911 0.7440 0.7509; 0.7406 0.5008 0.2535", "Hf": "0.0177 0.0062 0.5012; 0.9861 0.2307 0.2469; 0.0064 0.2444 0.7372; 0.0245 0.5139 0.0116; 0.0148 0.5151 0.4862; 0.9792 0.7507 0.2520; 0.9833 0.7391 0.7483; 0.2364 0.0083 0.2518; 0.2360 0.0048 0.7512; 0.2430 0.2473 0.9909; 0.2657 0.2464 0.4890; 0.2329 0.5139 0.7377; 0.2702 0.7398 0.9992; 0.2687 0.7480 0.5009; 0.5122 0.0096 0.0060; 0.5142 0.0084 0.5027; 0.4803 0.2415 0.7538; 0.5156 0.5055 0.9973; 0.4868 0.7367 0.2497; 0.7313 0.0044 0.2552; 0.7350 0.0122 0.7514; 0.7541 0.2356 0.0058; 0.7696 0.2432 0.5062; 0.7377 0.5070 0.7478; 0.7647 0.7345 0.9985; 0.7617 0.7409 0.5013", "Ti": "0.2324 0.5346 0.2557; 0.4947 0.2318 0.2560", "O": "0.1336 0.1461 0.1271; 0.1175 0.1490 0.3765; 0.1396 0.1413 0.6223; 0.1189 0.1379 0.8697; 0.1794 0.4040 0.1238; 0.1768 0.4134 0.3893; 0.0850 0.3957 0.6313; 0.1149 0.3785 0.8787; 0.1287 0.6478 0.1302; 0.1194 0.6500 0.3697; 0.1283 0.6448 0.6206; 0.1241 0.6371 0.8754; 0.0668 0.9154 0.1947; 0.1846 0.9147 0.4301; 0.0659 0.9075 0.6781; 0.1855 0.8978 0.9215; 0.3814 0.1422 0.1317; 0.3674 0.0999 0.3782; 0.3846 0.1161 0.6241; 0.3636 0.1023 0.8807; 0.4139 0.3386 0.3796; 0.3298 0.3537 0.6532; 0.4049 0.3475 0.9245; 0.3794 0.5942 0.1301; 0.3582 0.6143 0.3680; 0.3680 0.6105 0.6245; 0.3651 0.5977 0.8785; 0.3165 0.8430 0.1791; 0.4376 0.8387 0.4312; 0.3186 0.8517 0.6685; 0.4360 0.8378 0.9467; 0.6333 0.1363 0.1283; 0.6123 0.1448 0.3732; 0.6381 0.1544 0.6265; 0.6105 0.1447 0.8792; 0.5626 0.3786 0.1655; 0.6783 0.3946 0.4334; 0.5735 0.4048 0.6996; 0.6865 0.4037 0.9337; 0.6237 0.6404 0.1217; 0.6202 0.6504 0.3728; 0.6412 0.6381 0.6245; 0.6295 0.6356 0.8788; 0.5620 0.9127 0.1863; 0.6855 0.9158 0.4349; 0.5720 0.9281 0.6799; 0.6853 0.9149 0.9327; 0.8695 0.1116 0.1364; 0.8705 0.1132 0.3776; 0.8902 0.1049 0.6283; 0.8664 0.1452 0.8736; 0.9031 0.3576 0.0990; 0.9215 0.3612 0.3859; 0.8377 0.3464 0.6735; 0.8886 0.6166 0.1234; 0.8705 0.6179 0.3776; 0.8863 0.6062 0.6232; 0.8789 0.5804 0.8767; 0.8139 0.8440 0.1743; 0.9302 0.8464 0.4296; 0.8154 0.8408 0.6826; 0.9260 0.8228 0.9217"}}, "notes_on_the_results": {"doubts": ["The cell that is listed as the polar phase is strongly distorted, and lies 25% of the way to the antipolar phase. The other energies count from it.", "The cell that is listed as tetragonal is so only on average. It has distorted with the cell's own period, and only 46% of the Hf and Zr that could have eight bonds keep them. An undistorted tetragonal phase would lie higher.", "In LDA, the Pbcn phase relaxed to a structure nearer to the polar phase. It ended 0.18 Å rms from the pure polar phase, with 0 atoms over 0.7 Å from its sites, and 11% of the way to another variant of it."]}, "run_times": ["one phase's search with PET-MAD, and its r²SCAN+rVV10 relaxations in our DFT code, 20 runs (94 atoms): 668 to 7,931 s each on 8 vCPUs (AMD EPYC, AMD EPYC 9755, Intel Xeon).", "tighter r²SCAN+rVV10 relaxations of the phases in our DFT code, 14 runs (94 atoms): 64 to 120 s each on 8 vCPUs (AMD EPYC 9755).", "r²SCAN+rVV10 single points in our DFT code, with a search for lower electronic states and Bader charges (94 atoms): 1,773 s on 8 vCPUs (AMD EPYC 9755).", "the phases, bands and saddle relaxed again in r²SCAN, in our DFT code, with steps from PET-MAD (94 atoms): 1,938 s on 8 vCPUs (AMD EPYC 9755).", "tighter r²SCAN relaxations of the phases in our DFT code (94 atoms): 370 s on 8 vCPUs (AMD EPYC 9755).", "r²SCAN single points in our DFT code, with a search for lower electronic states (94 atoms): 782 s on 8 vCPUs (AMD EPYC 9755).", "the phases, bands and saddle relaxed again in PBEsol, in our DFT code, with steps from PET-MAD (94 atoms): 1,221 s on 8 vCPUs (AMD EPYC 9755).", "tighter PBEsol relaxations of the phases in our DFT code (94 atoms): 241 s on 8 vCPUs (AMD EPYC 9755).", "PBEsol single points in our DFT code, with a search for lower electronic states (94 atoms): 247 s on 8 vCPUs (AMD EPYC 9755).", "the phases, bands and saddle relaxed again in LDA, in our DFT code, with steps from PET-MAD (94 atoms): 1,435 s on 8 vCPUs (AMD EPYC 9755).", "tighter LDA relaxations of the phases in our DFT code (94 atoms): 218 s on 8 vCPUs (AMD EPYC 9755).", "LDA single points in our DFT code, with a search for lower electronic states (94 atoms): 166 s on 8 vCPUs (AMD EPYC 9755).", "HSE06 single points in our DFT code, with a search for lower electronic states, 2 runs (94 atoms): 14 to 80 s each on one H100.", "r²SCAN+rVV10 single points in our DFT code, with a search for lower electronic states, 2 runs (94 atoms): 263 to 447 s each on 8 vCPUs (AMD EPYC 9755)."]}